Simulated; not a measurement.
{"formula": "Na2CaCoCl6", "space_group": "R3", "property": "magnetic ground state among collinear orders", "method": {"name": "r²SCAN+U (U = 2.3 eV on Co)", "program": "dft", "known_error": "On oxides and halides with a U in our tests, it told rightly whether a magnet has a net moment or is an antiferromagnet in 158 of 184, missed measured ordered moments by 0.3 μB on average, and gave an order to 10 of 11 that really have none. Its competing phases and elements may have used any of our builds. Put on one zero, their energies agreed within 0.13 meV per atom in nine of ten, but about one magnetic run in fifty ended in another state."}, "notes": ["The moments are spins alone, and a site's is that within a sphere whose radius is about 0.4 of its atom's shortest bond.", "A label such as Cl1 counts that element's sites, in the structure's order.", "In our tests on five chlorides and bromides, the gap in r²SCAN with a U was up to 1.5 eV too narrow."], "caution": "Some of these results are doubtful; see the notes after them.", "structure": {"cell": {"a": 6.794, "c": 17.875}, "sites": [["Na", "3a", 0, 0, 0], ["Na", "3a", 0, 0, 0.4976], ["Ca", "3a", 0, 0, 0.2025], ["Co", "3a", 0, 0, 0.7004], ["Cl", "9b", 0.0076, 0.3808, 0.4394], ["Cl", "9b", 0.056, 0.6922, 0.2807]], "relaxed_in": "r²SCAN+U (U = 2.3 eV on Co)", "starting_structure": "a calculated one from the Alexandria database"}, "values": {"magnetic_order": "ferromagnetic", "kind_of_order_is_decided_in_this_method": false, "net_moment_μB_per_formula_unit": 3.0, "magnetisation_T": 0.15, "site_moments_μB": {"Co": 2.7, "Cl1": 0.03}, "list_of_orders": [{"order": "spins opposed in none of the Co–Co pairs at 6.79 Å and all at 7.13 Å", "energy_meV_per_magnetic_atom": -0.4}, {"order": "spins opposed in 2/3 of the Co–Co pairs at 6.79 Å and 1/3 at 7.13 Å", "energy_meV_per_magnetic_atom": -0.3}, {"order": "spins opposed in 2/3 of the Co–Co pairs at 6.79 Å and 2/3 at 7.13 Å", "energy_meV_per_magnetic_atom": 0.0}, {"order": "parallel spins", "energy_meV_per_magnetic_atom": 0}]}, "ground_state": {"method": "r²SCAN+U", "program": "dft", "energy_above_hull_meV_per_atom": 34}, "notes_on_the_results": {"notes": ["By their coarse meshes of k-points, the list's energies can be several meV off.", "The lowest orders that were compared lie within 1 meV per magnetic atom of each other, so in this method the crystal would order only below about 10 K, if at all, unless other pairs of spins couple more strongly.", "The magnetic order is undecided, since the lowest states are too close to rank with confidence. One of them has opposed spins and no net moment, and the values are for another.", "No state is clearly lower than this one, of those found from five collinear starts. The list's distances and energies, per Co, are from rougher runs with fewer k-points, on the structure relaxed from parallel spins. With the full k-points, and relaxed only where that promised a gain, the best other state lies 0.2 meV per Co lower. That is so slight that parallel spins are shown by convention. The list leaves out the state without moments, which lies at +2742.", "The electrons with a U may settle in several states, and this is the lowest that a search found in this cell."]}}